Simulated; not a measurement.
{"material": "amorphous SiO₂/largely crystalline HfO₂ with an oxide layer of 75% Sc and 25% Mg", "family": "dipole layers between amorphous silica and largely crystalline hafnia", "design": {"dopant": "Mg", "codopant": "Sc", "share": 75}, "added_cations_1e14_per_cm2": {"Mg": 1.81, "Sc": 5.44}, "method": "Learned potentials made this structure. NEP89 quenched the two films, and PET-MAD relaxed them, and then, with every mass set to 25 u, melted the middle of the stack at 5000 K, held it at 3200 K for 4.5 ps, cooled it to 1400 K in 9 ps and then to 100 K, and relaxed it. r²SCAN at 500 eV (PAW, Γ point, dipole correction) then relaxed it for up to 12 steps, towards 0.12 eV/Å. Atoms tagged 0 stayed where the potentials put them, and those tagged 2 moved as one body. The undoped stacks' and crystalline oxides' values were calculated beforehand in the DFT code, with the same PAW files. A threshold shift is the vacuum step of a blank, which is the same stack with a layer of HfO₂, less this stack's.", "check_against_measurements": "This method missed its check: for six elements, differences between mean shifts were 0.32 V off, where 0.25 was allowed and predicting no change gives 0.44. That supports a large change's direction, and not its size. The other quantities are unchecked. Measured with Sc alone, in other stacks: −0.05 V for a whole film of its oxide, with fixed charge taken out (Adachi et al., ECS Transactions 11(4), 157, 2007).", "limits": "There is no silicon channel, gate metal or fixed charge, and the layer was put at the interface by hand. The potentials have no explicit long-range electrostatics. PET-MAD's energies favour large dipoles more than r²SCAN's do, so it probably exaggerates differences between layers. The slab's free faces can set its gap. The melt's height is fixed by an assumed volume for each oxide, which the added thickness mostly repeats.", "note": "This is one small glass. Its step scatters from glass to glass by 0.6 to 1.2 V, depending on the layer, so only the mean of many is a prediction. A state's shares are as the DFT code divides it among the atoms, and another division would give other shares.", "zero_of_the_shifts": "The blank only adds HfO₂ to HfO₂, which should shift nothing, yet its vacuum step lies 0.26 ± 0.05 V from that of the stack with no layer, for an unknown cause. So the zero of these shifts is unsure by about that much, and those from the blank were mostly more negative than the measured ones. This layer's mean shift is negative from the blank and positive from the stack with no layer, so the calculation doesn't show which way it moves a threshold.", "threshold_shift_of_all_cells_V": {"mean": -0.183, "standard_error": 0.07, "cells": 128, "mean_from_the_stack_with_no_layer": 0.082}, "r2SCAN": {"vacuum_step_hafnia_less_silica_eV": -0.53, "slab_gap_eV": 4.052, "highest_filled_state_shares": {"O": 0.94, "Si": 0.0, "Hf": 0.03, "Sc": 0.03, "Mg": 0.0}, "lowest_empty_state_shares": {"O": 0.38, "Si": 0.03, "Hf": 0.13, "Sc": 0.41, "Mg": 0.04}, "threshold_shift_V": -0.994, "largest_force_left_eV_per_angstrom": 0.103, "dopants": {"Mg": {"effective_coordination_number": 4.46, "oxygen_bond_angstrom": 2.062, "share_of_its_oxygens_on_Si": 0.7, "share_of_its_oxygens_on_Hf": 0.6}, "Sc": {"effective_coordination_number": 5.06, "oxygen_bond_angstrom": 2.077, "share_of_its_oxygens_on_Si": 0.31, "share_of_its_oxygens_on_Hf": 0.72}}, "Si_O_Si_bridges": 42, "oxygens_on_one_Si": 12, "O_O_bonds": 0}, "structure_from_the_learned_potentials": {"cell_angstrom": [10.5, 10.5, 28.0], "elements": "O Si Si O O O Si O O O O Si O Si Si O Si Si O O O Si Si O O O O O O O O O Si O O O Si Si O O O Si O O O O Si O Si O Si O O O O Si O O Si Si O O Si Si O O Si O Si O O O Hf O O Hf O O Hf O O O Hf Hf Hf O O Hf O O Hf O O Hf O O O Hf O O O O O O Hf Hf O O O O O O O O O O O Hf Hf O O O O O O Hf Hf O O Hf O O Hf Hf Hf O O O O Hf O Hf Hf Hf Sc O O Mg O Sc O Sc Sc Sc O Sc O O O Mg O O O", "tags": "1101111001111010111110111011011110010100000000110000011001111100100100001221221122211221221112221111111221112112122212211121221222112222211112211111111111111111111", "positions_angstrom": [[1.575, 2.819, 9.71], [1.732, 8.084, 9.34], [0.545, 3.571, 8.735], [0.296, 2.926, 11.994], [10.444, 4.742, 9.728], [8.685, 1.51, 12.821], [4.314, 1.47, 11.508], [4.433, 6.752, 5.148], [5.133, 9.379, 5.644], [8.558, 9.514, 10.543], [4.862, 5.533, 9.354], [10.024, 6.198, 10.279], [7.128, 7.674, 11.995], [8.955, 9.348, 6.784], [2.301, 7.982, 14.645], [5.259, 4.156, 5.204], [6.23, 3.78, 11.545], [7.194, 9.152, 11.359], [5.108, 4.866, 11.9], [4.662, 1.233, 9.945], [7.508, 4.189, 12.445], [8.358, 6.497, 8.038], [3.13, 9.122, 12.022], [5.636, 2.306, 12.001], [3.009, 2.369, 11.779], [4.256, 7.725, 7.585], [8.598, 6.52, 9.611], [9.807, 6.191, 11.856], [6.817, 6.023, 7.962], [6.883, 10.013, 12.772], [4.102, 7.825, 12.336], [1.094, 8.485, 15.633], [5.87, 0.353, 9.333], [9.848, 2.943, 7.76], [9.446, 10.3, 7.998], [2.158, 9.062, 13.384], [4.066, 5.213, 5.582], [1.748, 3.253, 11.3], [5.896, 3.523, 7.614], [5.955, 1.586, 5.688], [10.474, 4.151, 5.471], [6.244, 3.152, 6.068], [1.408, 8.662, 7.821], [2.59, 8.597, 5.58], [10.284, 9.016, 5.859], [8.441, 7.936, 7.358], [7.957, 0.347, 13.804], [9.79, 1.247, 10.298], [6.064, 0.06, 6.302], [7.864, 3.404, 5.882], [1.165, 8.214, 6.288], [2.559, 4.74, 5.134], [1.379, 4.453, 7.637], [7.38, 0.972, 9.285], [3.989, 0.004, 12.164], [1.242, 4.994, 6.086], [0.971, 6.608, 6.117], [2.601, 6.714, 9.256], [10.065, 1.444, 11.916], [8.829, 0.247, 9.471], [6.005, 9.504, 10.274], [6.724, 3.953, 9.985], [9.262, 3.897, 6.546], [3.867, 6.323, 8.375], [2.419, 9.005, 10.531], [5.434, 0.229, 7.802], [4.122, 8.143, 5.987], [0.357, 7.527, 9.926], [6.134, 4.733, 8.675], [9.126, 5.378, 7.188], [7.634, 10.082, 6.145], [3.843, 5.244, 7.181], [2.118, 10.236, 18.794], [5.61, 7.582, 21.049], [5.609, 10.305, 20.856], [7.441, 7.544, 17.747], [9.11, 7.582, 21.048], [7.362, 5.096, 22.81], [7.18, 2.056, 16.894], [7.275, 0.908, 19.17], [9.112, 10.305, 20.856], [0.359, 2.655, 22.86], [9.11, 3.803, 22.437], [9.041, 10.236, 18.728], [5.62, 10.099, 18.724], [3.859, 5.096, 22.811], [9.108, 2.331, 21.048], [8.031, 5.996, 12.957], [3.859, 7.904, 22.863], [7.359, 2.654, 22.866], [9.224, 4.693, 18.602], [7.387, 8.922, 19.175], [5.502, 0.977, 17.242], [9.111, 9.052, 22.439], [0.36, 7.904, 22.862], [0.36, 10.347, 22.813], [9.064, 6.255, 17.272], [2.134, 4.834, 18.763], [0.089, 1.62, 15.3], [7.42, 3.658, 18.403], [7.293, 6.142, 19.23], [7.455, 3.582, 15.43], [0.58, 8.931, 18.637], [0.359, 5.097, 22.811], [2.11, 3.802, 22.437], [2.357, 4.836, 15.499], [5.829, 8.638, 17.208], [2.183, 0.953, 17.241], [7.36, 10.345, 22.813], [5.838, 6.057, 17.055], [8.963, 1.175, 17.335], [9.111, 5.056, 20.853], [9.755, 3.746, 16.828], [2.11, 10.305, 20.856], [5.61, 5.056, 20.855], [5.61, 2.331, 21.05], [3.673, 8.986, 18.506], [5.61, 3.803, 22.438], [7.359, 6.467, 21.337], [3.867, 3.666, 19.079], [7.223, 1.007, 15.054], [3.951, 6.206, 19.035], [2.11, 2.33, 21.048], [1.984, 6.489, 14.008], [3.86, 2.655, 22.864], [3.859, 1.216, 21.339], [5.613, 4.735, 18.735], [7.36, 7.904, 22.865], [2.109, 5.056, 20.854], [2.11, 9.052, 22.438], [0.416, 6.232, 19.1], [2.028, 6.237, 16.999], [0.359, 6.466, 21.336], [5.611, 9.052, 22.439], [0.358, 1.216, 21.338], [2.109, 7.582, 21.046], [3.86, 10.346, 22.814], [9.063, 9.751, 14.204], [0.316, 0.91, 19.196], [0.206, 7.485, 17.374], [9.024, 8.755, 17.222], [7.359, 1.216, 21.339], [3.859, 6.467, 21.337], [5.948, 4.836, 15.433], [9.567, 3.421, 14.932], [5.27, 3.546, 16.907], [9.346, 5.407, 14.233], [5.705, 8.106, 13.566], [0.483, 3.658, 18.964], [0.403, 2.115, 17.365], [6.54, 6.462, 14.307], [4.151, 7.505, 17.328], [3.83, 2.187, 17.664], [3.625, 5.762, 12.585], [1.029, 4.017, 14.446], [0.388, 10.376, 14.452], [4.106, 4.803, 14.505], [0.564, 0.385, 12.53], [3.893, 0.91, 19.275], [0.53, 5.355, 13.112], [3.782, 7.926, 15.288], [2.311, 3.574, 17.022], [2.03, 4.795, 11.756]]}, "structure_after_r2SCAN": {"cell_angstrom": [10.5, 10.5, 28.0], "elements": "O Si Si O O O Si O O O O Si O Si Si O Si Si O O O Si Si O O O O O O O O O Si O O O Si Si O O O Si O O O O Si O Si O Si O O O O Si O O Si Si O O Si Si O O Si O Si O O O Hf O O Hf O O Hf O O O Hf Hf Hf O O Hf O O Hf O O Hf O O O Hf O O O O O O Hf Hf O O O O O O O O O O O Hf Hf O O O O O O Hf Hf O O Hf O O Hf Hf Hf O O O O Hf O Hf Hf Hf Sc O O Mg O Sc O Sc Sc Sc O Sc O O O Mg O O O", "tags": "1101111001111010111110111011011110010100000000110000011001111100100100001221221122211221221112221111111221112112122212211121221222112222211112211111111111111111111", "positions_angstrom": [[1.592, 2.782, 9.666], [1.752, 8.083, 9.321], [0.545, 3.571, 8.735], [0.357, 2.822, 11.952], [10.462, 4.735, 9.734], [8.804, 1.367, 12.772], [4.375, 1.424, 11.5], [4.433, 6.752, 5.148], [5.133, 9.379, 5.644], [8.564, 9.428, 10.489], [4.861, 5.526, 9.354], [10.055, 6.207, 10.259], [7.144, 7.557, 11.934], [8.955, 9.348, 6.784], [2.467, 7.834, 14.502], [5.259, 4.156, 5.204], [6.34, 3.708, 11.5], [7.201, 9.032, 11.299], [5.26, 4.828, 11.854], [4.684, 1.185, 9.936], [7.642, 4.077, 12.382], [8.358, 6.497, 8.038], [3.234, 9.065, 11.932], [5.71, 2.253, 11.97], [3.065, 2.32, 11.754], [4.256, 7.725, 7.585], [8.618, 6.508, 9.606], [9.886, 6.207, 11.837], [6.817, 6.023, 7.962], [6.939, 9.918, 12.686], [4.185, 7.75, 12.196], [1.29, 8.302, 15.522], [5.884, 0.296, 9.331], [9.848, 2.943, 7.76], [9.446, 10.3, 7.998], [2.256, 8.945, 13.281], [4.066, 5.213, 5.582], [1.796, 3.18, 11.256], [5.896, 3.523, 7.614], [5.955, 1.586, 5.688], [10.474, 4.151, 5.471], [6.244, 3.152, 6.068], [1.408, 8.662, 7.821], [2.59, 8.597, 5.58], [10.284, 9.016, 5.859], [8.441, 7.936, 7.358], [8.083, 0.148, 13.686], [9.817, 1.189, 10.248], [6.064, 0.06, 6.302], [7.864, 3.404, 5.882], [1.165, 8.214, 6.288], [2.559, 4.74, 5.134], [1.379, 4.453, 7.637], [7.383, 0.93, 9.305], [4.062, -0.044, 12.15], [1.242, 4.994, 6.086], [0.971, 6.608, 6.117], [2.59, 6.693, 9.239], [10.164, 1.329, 11.846], [8.828, 0.194, 9.47], [6.012, 9.414, 10.214], [6.778, 3.921, 9.934], [9.262, 3.897, 6.546], [3.867, 6.323, 8.375], [2.492, 9.008, 10.462], [5.434, 0.229, 7.802], [4.122, 8.143, 5.987], [0.374, 7.539, 9.902], [6.134, 4.733, 8.675], [9.126, 5.378, 7.188], [7.634, 10.082, 6.145], [3.843, 5.244, 7.181], [2.286, 9.954, 18.562], [5.787, 7.27, 20.815], [5.786, 9.993, 20.621], [7.609, 7.251, 17.516], [9.287, 7.269, 20.813], [7.539, 4.783, 22.576], [7.364, 1.772, 16.768], [7.446, 0.621, 18.913], [9.289, 9.993, 20.622], [0.536, 2.342, 22.626], [9.287, 3.49, 22.203], [9.231, 9.924, 18.496], [5.777, 9.799, 18.488], [4.036, 4.784, 22.576], [9.285, 2.019, 20.813], [8.108, 5.91, 12.908], [4.036, 7.592, 22.628], [7.536, 2.342, 22.631], [9.38, 4.419, 18.396], [7.554, 8.631, 18.932], [5.662, 0.706, 17.045], [9.288, 8.739, 22.205], [0.538, 7.592, 22.628], [0.538, 10.034, 22.578], [9.248, 5.97, 17.069], [2.298, 4.53, 18.552], [0.239, 1.431, 15.068], [7.566, 3.376, 18.223], [7.469, 5.852, 18.999], [7.596, 3.33, 15.267], [0.745, 8.637, 18.447], [0.536, 4.784, 22.576], [2.288, 3.489, 22.203], [2.491, 4.586, 15.316], [5.99, 8.344, 16.974], [2.337, 0.665, 16.992], [7.537, 10.032, 22.578], [5.992, 5.76, 16.861], [9.162, 0.868, 17.124], [9.289, 4.743, 20.619], [9.859, 3.45, 16.64], [2.288, 9.992, 20.621], [5.788, 4.744, 20.62], [5.788, 2.019, 20.816], [3.832, 8.689, 18.265], [5.788, 3.49, 22.203], [7.536, 6.155, 21.102], [4.018, 3.36, 18.865], [7.372, 0.751, 14.964], [4.121, 5.911, 18.815], [2.288, 2.018, 20.813], [2.135, 6.351, 13.878], [4.037, 2.343, 22.629], [4.037, 0.903, 21.104], [5.762, 4.439, 18.524], [7.538, 7.591, 22.63], [2.286, 4.743, 20.62], [2.287, 8.739, 22.204], [0.596, 5.935, 18.877], [2.234, 5.997, 16.79], [0.536, 6.154, 21.102], [5.788, 8.74, 22.205], [0.536, 0.904, 21.103], [2.287, 7.27, 20.812], [4.037, 10.033, 22.579], [9.194, 9.529, 13.996], [0.501, 0.622, 18.961], [0.378, 7.206, 17.186], [9.202, 8.462, 16.998], [7.536, 0.904, 21.104], [4.036, 6.155, 21.102], [6.072, 4.548, 15.238], [9.66, 3.213, 14.725], [5.393, 3.278, 16.685], [9.421, 5.28, 14.156], [5.697, 7.945, 13.611], [0.649, 3.37, 18.747], [0.56, 1.851, 17.148], [6.64, 6.301, 14.264], [4.314, 7.198, 17.122], [3.984, 1.894, 17.423], [3.708, 5.674, 12.453], [1.099, 3.894, 14.28], [0.526, 10.177, 14.274], [4.218, 4.614, 14.317], [0.692, 0.25, 12.364], [4.047, 0.608, 19.036], [0.602, 5.312, 13.052], [3.991, 7.783, 15.046], [2.456, 3.297, 16.795], [2.089, 4.725, 11.667]]}, "run_times": ["melt and quench of 2 cells with the learned potential PET-MAD, 64 runs (163 atoms): 2,967 to 6,470 s each on 4 vCPUs (AMD EPYC, Intel Xeon).", "r²SCAN relaxation, 128 runs (163 atoms): 99 to 826 s each on 16 vCPUs (AMD EPYC, Intel Xeon).", "HSE06 single point, 4 runs (163 atoms): 669 to 952 s each on 16 vCPUs (Intel Xeon)."]}